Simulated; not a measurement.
{"formula": "SrBiO2Br", "space_group": "Cmcm", "property": "lattice thermal conductivity", "of": {"temperature_K": 600}, "method": {"name": "the phonons' Boltzmann equation with three-phonon, four-phonon and isotope scattering, and wave-like tunnelling between branches, on forces from r²SCAN", "program": "The DFT code, phono3py 4.13 and FourPhonon 1.3, with our own scripts for the force constants", "known_error": "In our test of r²SCAN near 300 K on 7 crystals with such strongly damped phonons, it was typically a factor of 1.4 from the measured value, and mostly too low."}, "notes": ["The conductivity is a mean over directions, for the perfect lattice as it is at 0 K, whether or not that survives to this temperature.", "The force constants were fitted to the forces in 128 randomly displaced supercells, with Born charges found by perturbation theory with r²SCAN.", "The strongest bonds set the cubic forces' share, which says little of a loosely held atom.", "The carriers' medians are weighted by the heat that each mode carries, and that of the free path needn't be the product of the other two. These medians follow whichever modes still carry the heat, so more scattering can raise them.", "The carriers' speed along a direction is only its part that way, and the figures that name no direction are of the mean.", "Branches are counted from the lowest at each wavevector.", "The phonons' mesh has 990 wavevectors, and a listed mode's share of the heat is that of all its equivalent wavevectors together. The modes nearest Γ also stand for the longer waves that the mesh misses, so their shares, and those of the lowest frequencies, depend on the mesh. The four-phonon rates are sampled at random, so the lifetime and share of a mode that is scattered mostly that way can be far off.", "Tunnelling between branches is in the conductivity, and is left out of the shares of the heat and of the medians.", "Wavevectors q are in the reciprocal axes of the conventional cell. After ≡ comes the shortest equivalent one.", "The vibrations are calculated without spin–orbit coupling, which can shift them with such heavy atoms.", "The remaining notes are on the crystal's structure and ground state.", "With spin–orbit coupling a gap in r²SCAN is usually too narrow, so it needn't be nearer the real one than the gap without."], "caution": "Some of these results are doubtful; see the notes after them.", "values": {"conductivity_W_per_m_K": 1.7, "conductivity_by_axis_W_per_m_K": {"a": 1.7, "b": 0.53, "c": 2.7}, "isotopically_pure_conductivity_W_per_m_K": 1.7, "conductivity_in_100_nm_grains_W_per_m_K": 1.5, "conductivity_by_axis_within_one_100_nm_grain_W_per_m_K": {"a": 1.6, "b": 0.44, "c": 2.5}, "frequency_below_which_heat_is_carried_in_100_nm_grains_cm-1": {"50%": 55, "90%": 380}, "percent_of_heat_by_the_lowest_three_branches_in_100_nm_grains": 55, "lattice_thermal_diffusivity_mm2_per_s": 0.88, "isochoric_heat_capacity_MJ_per_m3_K": 1.88, "heat_carriers": {"median_free_path_nm": 6.5, "median_speed_km_per_s": 1.9, "median_lifetime_ps": 3.8, "percent_of_heat_capacity_that_carries_half_the_heat": 3.9}, "heat_carriers_along_the_best_direction": {"median_speed_km_per_s": 1.9, "median_lifetime_ps": 3.3, "percent_of_heat_capacity_that_carries_half_the_heat": 3.1}, "heat_carriers_along_the_worst_direction": {"median_speed_km_per_s": 1.3, "median_lifetime_ps": 9.5, "percent_of_heat_capacity_that_carries_half_the_heat": 0.34}, "frequency_below_which_heat_is_carried_cm-1": {"50%": 51, "90%": 369}, "percent_of_heat_by_frequency_cm-1": {"0 to 50": 49, "50 to 100": 19, "100 to 150": 6, "150 to 200": 1, "200 to 250": 1, "250 to 300": 3, "300 to 350": 7, "350 to 400": 7, "400 to 450": 2, "over 450": 5}, "percent_of_heat_by_branch": {"1": 15, "2": 24, "3": 20, "4": 4, "5": 1, "6": 1, "7 to 30": 35}, "modes_that_carry_the_most_heat": [{"branch": 3, "at": "q = (0, 0, 1/11)", "equivalent_wavevectors": 2, "frequency_cm-1": 24, "speed_km_per_s": 4.3, "lifetime_ps": 22, "percent_of_heat": 1.9}, {"branch": 3, "at": "q = (1/9, 0, 1/11)", "equivalent_wavevectors": 4, "frequency_cm-1": 31, "speed_km_per_s": 3.6, "lifetime_ps": 15, "percent_of_heat": 1.8}, {"branch": 3, "at": "q = (1/9, 1/5, 1/11)", "equivalent_wavevectors": 8, "frequency_cm-1": 33, "speed_km_per_s": 3.4, "lifetime_ps": 9.2, "percent_of_heat": 1.6}, {"branch": 3, "at": "q = (0, 1/5, 1/11)", "equivalent_wavevectors": 4, "frequency_cm-1": 27, "speed_km_per_s": 3.9, "lifetime_ps": 11, "percent_of_heat": 1.4}, {"branch": 3, "at": "q = (1/9, 0, 0)", "equivalent_wavevectors": 2, "frequency_cm-1": 25, "speed_km_per_s": 3.8, "lifetime_ps": 13, "percent_of_heat": 1.1}, {"branch": 3, "at": "q = (0, 1/5, 0)", "equivalent_wavevectors": 2, "frequency_cm-1": 14, "speed_km_per_s": 2.6, "lifetime_ps": 35, "percent_of_heat": 1.1}, {"branch": 2, "at": "q = (1/9, 1/5, 1/11)", "equivalent_wavevectors": 8, "frequency_cm-1": 24, "speed_km_per_s": 2.4, "lifetime_ps": 11, "percent_of_heat": 1.0}, {"branch": 2, "at": "q = (0, 0, 1/11)", "equivalent_wavevectors": 2, "frequency_cm-1": 10, "speed_km_per_s": 1.9, "lifetime_ps": 59, "percent_of_heat": 1.0}], "heat_capacity_weighted_anharmonic_linewidth_percent_of_frequency": 5.5, "cubic_forces_at_classical_thermal_displacements_percent_of_harmonic": 23, "four_phonon_percent_of_heat_carrying_phonons_scattering": 20, "tunnelling_percent_of_conductivity": 11}, "structure": {"cell": {"a": 5.8, "b": 12.925, "c": 5.674}, "sites": [["Sr", "4c", 0, 0.1029, 0.25], ["Bi", "4c", 0, 0.4217, 0.25], ["O", "8e", 0.268, 0, 0], ["Br", "4c", 0, 0.7555, 0.25]], "relaxed_in": "r²SCAN", "starting_structure": "a measured one from the Crystallography Open Database"}, "ground_state": {"method": "r²SCAN", "program": "dft", "energy_above_hull_meV_per_atom": 0, "magnetic_order": "none"}, "notes_on_the_results": {"notes": ["The conductivity would be 29% higher without four-phonon scattering, and unchanged in the relaxation-time approximation.", "Our own correction for the longest sound waves, which phono3py's mesh samples poorly, gives 5% of the conductivity.", "The grains' walls are taken to scatter every phonon. The conductivity in grains includes 0.19 W/(m K) of tunnelling, which was calculated again with the walls' scattering added to the modes' widths. The values by axis within one grain include tunnelling.", "Tunnelling isn't calculated again for the mean values without four-phonon scattering and with one isotope of each element, but is held at 0.19 W/(m K).", "By the fitted force constants, the lowest optical mode at Γ is 63 cm⁻¹, moving the atoms mostly along a, with 80% of its kinetic energy on Br and 11% on Bi; and the lowest mode of the waves that double the cell, at the zone-boundary point q = (1, 0, 0) ≡ (0, 1, 0), is 25 cm⁻¹, moving the atoms mostly along a, with 61% of its kinetic energy on Bi and 28% on Sr. Under 40 cm⁻¹ the fit can be off by tens of cm⁻¹, and can hide a weak instability. A mode can be low because its atoms are heavy, so these shares needn't show which atom is held most loosely.", "At 600 K its phonons are strongly damped. Heat then also shifts their frequencies, which is left out, and can change the value by a third or more.", "A separate calculation of its harmonic spectrum, by frozen waves, found no imaginary mode at its own wavevectors.", "The remaining notes are on the crystal's structure and ground state.", "Without spin–orbit coupling, a wide gap in r²SCAN of an oxide of Bi is typically within about 10% of the measured edge of absorption."]}, "run_times": {"this_property": ["Drawing of randomly displaced supercells: 1 s on 4 vCPUs (AMD EPYC).", "r²SCAN single point, 86 runs: from 11 s (30 atoms, 6 k-points) to 40 s (50 atoms, 4 k-points) on 4 vCPUs (AMD EPYC), summing to 31 min.", "r²SCAN single point, 46 runs: from 8 s (50 atoms, 6 k-points) to 19 s (50 atoms, 9 k-points) on 16 vCPUs (AMD EPYC), summing to 9.2 min.", "r²SCAN DFPT permittivity and Born charges with their ground state (10 atoms, 48 k-points, further k-points of its own for the field's response): 11 s on 16 vCPUs (AMD EPYC).", "phono3py and FourPhonon, phonon Boltzmann transport with three-phonon scattering and randomly sampled four-phonon processes, after a fit of force constants to given forces (10 atoms, 990 three-phonon q-points): 4.3 min on 16 vCPUs (AMD EPYC).", "Together these used 5.7 vCPU-hours."]}}